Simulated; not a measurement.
{"series": "N replaced by O, on bare HfN(100)", "what_changes": "the coverage", "about": "These values are gathered from the members' own records, and the series may have further members that aren't given here. A pair of members is compared in the methods that have both. The methods disagree on it if two put it in opposite orders, each by more than any stated margin, and it's otherwise too close to tell if one is within that margin. Signs are counted likewise. A percentage is null where the mean size is within the margin. Agreement between methods doesn't show that they're right.", "quantities": [{"quantity": "the mean energy of N(surface) + H₂O(g) + 1/2 H₂(g) → O(surface) + NH₃(g), in eV", "methods_and_checks": ["r²SCAN+rVV10, on the lowest structures that a search on learned potentials and DFT's relaxations found. A mean or a change counts from the starting surface. RPBE and rev-vdW-DF2 are single points on the r²SCAN+rVV10 structures and lattice, and of those only rev-vdW-DF2 has dispersion. The cell keeps the untreated lattice, so a modified layer can be strained. Energies have no zero-point, thermal or spin–orbit terms, and none is a barrier. These values haven't been checked against measurements."], "members": [{"member": "1.2 per nm², or 1/8 for each (1×1) cell of the unreconstructed face", "note": "The added atoms lie on the surface, and break none of its back bonds.", "r²SCAN+rVV10": 0.04, "RPBE": 0.11, "rev-vdW-DF2": 0.02}, {"member": "2.5 per nm², or 1/4 for each (1×1) cell of the unreconstructed face", "note": "The added atoms lie on the surface, and break none of its back bonds. Its own record lists a doubt.", "r²SCAN+rVV10": 0.07, "RPBE": 0.17, "rev-vdW-DF2": 0.07}, {"member": "4.9 per nm², or 1/2 for each (1×1) cell of the unreconstructed face", "note": "The added atoms lie on the surface, and break none of its back bonds. Its own record lists a doubt.", "r²SCAN+rVV10": -0.08, "RPBE": -0.09, "rev-vdW-DF2": 0.06}, {"member": "7.4 per nm², or 3/4 for each (1×1) cell of the unreconstructed face", "note": "Back bonds broken in the cell, besides those of the atoms that were exchanged: 6. Added atoms that lie beneath a neighbour: 0. Atoms other than H, N, O, S and halogens that lie over 1.2 Å from the starting places that they best match: 4 Hf (up to 2.0 Å). Its own record lists a doubt.", "r²SCAN+rVV10": -0.18, "RPBE": -0.34, "rev-vdW-DF2": 0.03}, {"member": "9.8 per nm², or 1 for each (1×1) cell of the unreconstructed face", "note": "Back bonds broken in the cell, besides those of the atoms that were exchanged: 4. Added atoms that lie beneath a neighbour: 2. Atoms other than H, N, O, S and halogens that lie over 1.2 Å from the starting places that they best match: 4 Hf (up to 1.9 Å). Its own record lists a doubt.", "r²SCAN+rVV10": -0.38, "RPBE": -0.45, "rev-vdW-DF2": -0.2}], "agreement": {"margin": 0.03, "all methods": {"on_each_member's_sign": {"agree": 2, "disagree": 1, "too_close_to_tell": 2}, "on_each_pair's_order": {"agree": 5, "disagree": 1, "too_close_to_tell": 4}}, "RPBE against r²SCAN+rVV10": {"on_each_member's_sign": {"agree": 5, "disagree": 0}, "on_each_pair's_order": {"agree": 9, "disagree": 0, "too_close_to_tell": 1}, "mean_difference": -0.014, "mean_absolute_difference_as_percent_of_the_mean_size": 54.7, "mean_absolute_difference_in_changes_between_members_as_percent_of_their_mean_size": 58.9}, "rev-vdW-DF2 against r²SCAN+rVV10": {"on_each_member's_sign": {"agree": 2, "disagree": 1, "too_close_to_tell": 2}, "on_each_pair's_order": {"agree": 5, "disagree": 1, "too_close_to_tell": 4}, "mean_difference": 0.102, "mean_absolute_difference_as_percent_of_the_mean_size": 73.3, "mean_absolute_difference_in_changes_between_members_as_percent_of_their_mean_size": 57.1}}}, {"quantity": "the change of the work function, in eV", "methods_and_checks": [{"for": ["1.2 per nm², or 1/8 for each (1×1) cell of the unreconstructed face", "2.5 per nm², or 1/4 for each (1×1) cell of the unreconstructed face", "4.9 per nm², or 1/2 for each (1×1) cell of the unreconstructed face"], "about": "r²SCAN+rVV10, on the lowest structures that a search on learned potentials and DFT's relaxations found. A mean or a change counts from the starting surface. RPBE and rev-vdW-DF2 are single points on the r²SCAN+rVV10 structures and lattice, and of those only rev-vdW-DF2 has dispersion. The cell keeps the untreated lattice, so a modified layer can be strained. Energies have no zero-point, thermal or spin–orbit terms, and none is a barrier. These values haven't been checked against measurements."}, {"for": ["7.4 per nm², or 3/4 for each (1×1) cell of the unreconstructed face", "9.8 per nm², or 1 for each (1×1) cell of the unreconstructed face"], "about": "r²SCAN+rVV10, on the lowest structures that a search on learned potentials and DFT's relaxations found. A mean or a change counts from the starting surface. RPBE and rev-vdW-DF2 are single points on the r²SCAN+rVV10 structures and lattice, and of those only rev-vdW-DF2 has dispersion. The cell keeps the untreated lattice, so a modified layer can be strained. Energies have no zero-point, thermal or spin–orbit terms, and none is a barrier. These values haven't been checked against measurements. A rebuilt layer's shift of levels depends on the structure that its search ended in, which all the methods share. In 76 such layers a second search moved it by a mean 22% (0.24 eV) in r²SCAN+rVV10, and by up to 2 eV, with a change of sign. It moved 78 plain overlayers' shifts by a mean 4%, and seven of those by 0.05 to 0.5 eV."}], "members": [{"member": "1.2 per nm², or 1/8 for each (1×1) cell of the unreconstructed face", "r²SCAN+rVV10": 0.14, "RPBE": 0.09, "rev-vdW-DF2": 0.08}, {"member": "2.5 per nm², or 1/4 for each (1×1) cell of the unreconstructed face", "note": "Its own record lists a doubt.", "r²SCAN+rVV10": 0.45, "RPBE": 0.34, "rev-vdW-DF2": 0.25}, {"member": "4.9 per nm², or 1/2 for each (1×1) cell of the unreconstructed face", "note": "Its own record lists a doubt.", "r²SCAN+rVV10": 0.77, "RPBE": 0.81, "rev-vdW-DF2": 0.73}, {"member": "7.4 per nm², or 3/4 for each (1×1) cell of the unreconstructed face", "note": "Its own record lists a doubt.", "r²SCAN+rVV10": 1.31, "RPBE": 1.34, "rev-vdW-DF2": 1.2}, {"member": "9.8 per nm², or 1 for each (1×1) cell of the unreconstructed face", "note": "Its own record lists a doubt.", "r²SCAN+rVV10": 1.13, "RPBE": 1.17, "rev-vdW-DF2": 1.03}], "agreement": {"margin": 0.03, "all methods": {"on_each_member's_sign": {"agree": 5, "disagree": 0}, "on_each_pair's_order": {"agree": 10, "disagree": 0}}, "RPBE against r²SCAN+rVV10": {"on_each_member's_sign": {"agree": 5, "disagree": 0}, "on_each_pair's_order": {"agree": 10, "disagree": 0}, "mean_difference": -0.01, "mean_absolute_difference_as_percent_of_the_mean_size": 7.1, "mean_absolute_difference_in_changes_between_members_as_percent_of_their_mean_size": 12.9}, "rev-vdW-DF2 against r²SCAN+rVV10": {"on_each_member's_sign": {"agree": 5, "disagree": 0}, "on_each_pair's_order": {"agree": 10, "disagree": 0}, "mean_difference": -0.102, "mean_absolute_difference_as_percent_of_the_mean_size": 13.4, "mean_absolute_difference_in_changes_between_members_as_percent_of_their_mean_size": 12.3}}}, {"quantity": "the energy to take off Hf(g), in eV", "methods_and_checks": ["r²SCAN+rVV10. Each value is one local removal from the lowest structure that a search found, with ligands from within 5 Å. What stays behind was only relaxed, so a value is an upper bound, and can jump by several eV between members with the atom that was within reach and how well its hole heals. All the methods share those structures, so their agreement doesn't make such a jump a trend in etching. None has been checked against a measurement. RPBE and rev-vdW-DF2 are single points on the r²SCAN+rVV10 structures and lattice, and of those only rev-vdW-DF2 has dispersion. The cell keeps the untreated lattice, so a modified layer can be strained. Energies have no zero-point, thermal or spin–orbit terms, and none is a barrier."], "members": [{"member": "1.2 per nm², or 1/8 for each (1×1) cell of the unreconstructed face", "note": "Bonds cut: 5 Hf–N and 1 Hf–O.", "r²SCAN+rVV10": 7.77, "RPBE": 6.38, "rev-vdW-DF2": 7.77}, {"member": "2.5 per nm², or 1/4 for each (1×1) cell of the unreconstructed face", "note": "Bonds cut: 3 Hf–N and 2 Hf–O. Its own record lists a doubt.", "r²SCAN+rVV10": 7.28, "RPBE": 6.08, "rev-vdW-DF2": 7.29}, {"member": "4.9 per nm², or 1/2 for each (1×1) cell of the unreconstructed face", "note": "Bonds cut: 4 Hf–N and 1 Hf–O. Its own record lists a doubt.", "r²SCAN+rVV10": 7.94, "RPBE": 6.73, "rev-vdW-DF2": 7.94}, {"member": "7.4 per nm², or 3/4 for each (1×1) cell of the unreconstructed face", "note": "Bonds cut: 2 Hf–N, 1 Hf–Hf and 1 Hf–O. With the rest in its lowest known form it would be 7.28 eV in r²SCAN+rVV10, by a run with a doubt. Its own record lists a doubt.", "r²SCAN+rVV10": 9.95, "RPBE": 8.33, "rev-vdW-DF2": 9.42}, {"member": "9.8 per nm², or 1 for each (1×1) cell of the unreconstructed face", "note": "Bonds cut: 2 Hf–N and 3 Hf–O. Its own record lists a doubt.", "r²SCAN+rVV10": 9.25, "RPBE": 7.43, "rev-vdW-DF2": 8.95}], "agreement": {"margin": 0.03, "all methods": {"on_each_member's_sign": {"agree": 5, "disagree": 0}, "on_each_pair's_order": {"agree": 10, "disagree": 0}}, "RPBE against r²SCAN+rVV10": {"on_each_member's_sign": {"agree": 5, "disagree": 0}, "on_each_pair's_order": {"agree": 10, "disagree": 0}, "mean_difference": -1.45, "mean_absolute_difference_as_percent_of_the_mean_size": 17.2, "mean_absolute_difference_in_changes_between_members_as_percent_of_their_mean_size": 24.2}, "rev-vdW-DF2 against r²SCAN+rVV10": {"on_each_member's_sign": {"agree": 5, "disagree": 0}, "on_each_pair's_order": {"agree": 10, "disagree": 0}, "mean_difference": -0.164, "mean_absolute_difference_as_percent_of_the_mean_size": 2.0, "mean_absolute_difference_in_changes_between_members_as_percent_of_their_mean_size": 20.2}}}, {"quantity": "the energy to take off NO(g), in eV", "methods_and_checks": ["r²SCAN+rVV10. Each value is one local removal from the lowest structure that a search found, with ligands from within 5 Å. What stays behind was only relaxed, so a value is an upper bound, and can jump by several eV between members with the atom that was within reach and how well its hole heals. All the methods share those structures, so their agreement doesn't make such a jump a trend in etching. None has been checked against a measurement. RPBE and rev-vdW-DF2 are single points on the r²SCAN+rVV10 structures and lattice, and of those only rev-vdW-DF2 has dispersion. The cell keeps the untreated lattice, so a modified layer can be strained. Energies have no zero-point, thermal or spin–orbit terms, and none is a barrier."], "members": [{"member": "1.2 per nm², or 1/8 for each (1×1) cell of the unreconstructed face", "note": "Bonds cut: 5 Hf–N and 5 Hf–O. It had none of its 1 ligand, and took 1 from other atoms.", "r²SCAN+rVV10": 10.24, "RPBE": 8.51, "rev-vdW-DF2": 9.98}, {"member": "2.5 per nm², or 1/4 for each (1×1) cell of the unreconstructed face", "note": "Bonds cut: 5 Hf–N and 5 Hf–O. It had none of its 1 ligand, and took 1 from other atoms. Its own record lists a doubt.", "r²SCAN+rVV10": 10.29, "RPBE": 8.53, "rev-vdW-DF2": 10.03}, {"member": "4.9 per nm², or 1/2 for each (1×1) cell of the unreconstructed face", "note": "Bonds cut: 5 Hf–O and 5 Hf–N. It had none of its 1 ligand, and took 1 from other atoms. Its own record lists a doubt.", "r²SCAN+rVV10": 10.46, "RPBE": 8.59, "rev-vdW-DF2": 10.0}, {"member": "7.4 per nm², or 3/4 for each (1×1) cell of the unreconstructed face", "note": "Bonds cut: 4 Hf–N and 3 Hf–O. It had none of its 1 ligand, and took 1 from other atoms. With the rest in its lowest known form it would be 10.26 eV in r²SCAN+rVV10, by a run with a doubt. Its own record lists a doubt.", "r²SCAN+rVV10": 10.95, "RPBE": 9.14, "rev-vdW-DF2": 10.28}, {"member": "9.8 per nm², or 1 for each (1×1) cell of the unreconstructed face", "note": "Bonds cut: 4 Hf–N and 2 Hf–O. It had none of its 1 ligand, and took 1 from other atoms. Its own record lists a doubt.", "r²SCAN+rVV10": 12.06, "RPBE": 10.33, "rev-vdW-DF2": 11.35}], "agreement": {"margin": 0.03, "all methods": {"on_each_member's_sign": {"agree": 5, "disagree": 0}, "on_each_pair's_order": {"agree": 7, "disagree": 0, "too_close_to_tell": 3}}, "RPBE against r²SCAN+rVV10": {"on_each_member's_sign": {"agree": 5, "disagree": 0}, "on_each_pair's_order": {"agree": 9, "disagree": 0, "too_close_to_tell": 1}, "mean_difference": -1.78, "mean_absolute_difference_as_percent_of_the_mean_size": 16.5, "mean_absolute_difference_in_changes_between_members_as_percent_of_their_mean_size": 8.4}, "rev-vdW-DF2 against r²SCAN+rVV10": {"on_each_member's_sign": {"agree": 5, "disagree": 0}, "on_each_pair's_order": {"agree": 8, "disagree": 0, "too_close_to_tell": 2}, "mean_difference": -0.472, "mean_absolute_difference_as_percent_of_the_mean_size": 4.4, "mean_absolute_difference_in_changes_between_members_as_percent_of_their_mean_size": 30.5}}}, {"quantity": "the energy to take off HfO₂(g), in eV", "methods_and_checks": ["r²SCAN+rVV10. Each value is one local removal from the lowest structure that a search found, with ligands from within 5 Å. What stays behind was only relaxed, so a value is an upper bound, and can jump by several eV between members with the atom that was within reach and how well its hole heals. All the methods share those structures, so their agreement doesn't make such a jump a trend in etching. None has been checked against a measurement. RPBE and rev-vdW-DF2 are single points on the r²SCAN+rVV10 structures and lattice, and of those only rev-vdW-DF2 has dispersion. The cell keeps the untreated lattice, so a modified layer can be strained. Energies have no zero-point, thermal or spin–orbit terms, and none is a barrier."], "members": [{"member": "2.5 per nm², or 1/4 for each (1×1) cell of the unreconstructed face", "note": "Bonds cut: 3 Hf–N and 8 Hf–O. It had 2 of its 2 ligands already. Its own record lists a doubt.", "r²SCAN+rVV10": 10.14, "RPBE": 7.59, "rev-vdW-DF2": 9.76}, {"member": "4.9 per nm², or 1/2 for each (1×1) cell of the unreconstructed face", "note": "Bonds cut: 3 Hf–N and 5 Hf–O. It had 2 of its 2 ligands already. Its own record lists a doubt.", "r²SCAN+rVV10": 10.19, "RPBE": 7.65, "rev-vdW-DF2": 9.45}, {"member": "7.4 per nm², or 3/4 for each (1×1) cell of the unreconstructed face", "note": "Bonds cut: 2 Hf–Hf and 6 Hf–O. It had 2 of its 2 ligands already. With the rest in its lowest known form it would be 10.12 eV in r²SCAN+rVV10, by a run with a doubt. Its own record lists a doubt.", "r²SCAN+rVV10": 11.98, "RPBE": 9.36, "rev-vdW-DF2": 10.86}, {"member": "9.8 per nm², or 1 for each (1×1) cell of the unreconstructed face", "note": "Bonds cut: 2 Hf–N and 6 Hf–O. It had 2 of its 2 ligands already. Its own record lists a doubt.", "r²SCAN+rVV10": 11.63, "RPBE": 8.56, "rev-vdW-DF2": 10.59}], "agreement": {"margin": 0.03, "all methods": {"on_each_member's_sign": {"agree": 4, "disagree": 0}, "on_each_pair's_order": {"agree": 5, "disagree": 1}}, "RPBE against r²SCAN+rVV10": {"on_each_member's_sign": {"agree": 4, "disagree": 0}, "on_each_pair's_order": {"agree": 6, "disagree": 0}, "mean_difference": -2.7, "mean_absolute_difference_as_percent_of_the_mean_size": 24.5, "mean_absolute_difference_in_changes_between_members_as_percent_of_their_mean_size": 23.9}, "rev-vdW-DF2 against r²SCAN+rVV10": {"on_each_member's_sign": {"agree": 4, "disagree": 0}, "on_each_pair's_order": {"agree": 5, "disagree": 1}, "mean_difference": -0.82, "mean_absolute_difference_as_percent_of_the_mean_size": 7.5, "mean_absolute_difference_in_changes_between_members_as_percent_of_their_mean_size": 36.2}}}]}